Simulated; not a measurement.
{"formula": "MnPt5Sn", "space_group": "P4/mmm", "property": "Mössbauer parameters", "of": {"nucleus": "119Sn"}, "method": {"name": "r²SCAN", "program": "dft", "known_error": "In our tests its isomer shifts missed 27 measured ones by 0.12 mm/s on average, and its splittings were typically a quarter off, and too large for tin(II)."}, "notes": ["The parameters are for atoms at rest. Velocities are for the γ ray of 23.87 keV. The splitting has the sign of eQVzz, for the excited level's tabulated quadrupole moment Q of −132 mb (Stone, IAEA, INDC(NDS)-0833, 2021).", "The hyperfine field rests on the calculated magnetic order, leaves out its orbital and dipolar parts, and isn't given as a value. At Sb in Pd₂MnSb it was 15% too large (Phys. Rev. C 13, OSTI 7362589).", "The isomer shift is against CaSnO₃ or SnO₂, from the density at the nucleus by a straight line that is fitted to the measured shifts of 27 sites. How well it ranks similar crystals hasn't been tested.", "Spin–orbit coupling is left out, which can move the gradients at and beside Pt and Sn. In our tests it moved some heavy elements' by next to nothing, and Bi's in Bi₂Se₃ by over half.", "The gradients are those of the magnetic state, whose order, uneven filling of the orbitals or slight distortion can give a site a gradient or an asymmetry that the structure's symmetry forbids.", "The remaining notes are on the crystal's structure and ground state.", "r²SCAN can give a metal moments that are too large, or that the real one lacks, and can choose the wrong order."], "values": {"sites": {"Sn": {"isomer_shift_mm_per_s": 1.4, "quadrupole_splitting_mm_per_s": 0.59, "Vzz_1e21_V_per_m2": -7.17, "asymmetry": 0, "Vzz_axis": "along c", "contact_hyperfine_field_T": null}}}, "structure": {"cell": {"a": 3.911, "c": 7.707}, "sites": [["Mn", "1a", 0, 0, 0], ["Pt", "1c", 0.5, 0.5, 0], ["Pt", "4i", 0, 0.5, 0.2544], ["Sn", "1d", 0.5, 0.5, 0.5]], "relaxed_in": "r²SCAN", "starting_structure": "a guess, made by putting other elements into a structure that a learned potential had relaxed, and scaling its cell"}, "ground_state": {"method": "r²SCAN", "program": "dft", "energy_above_hull_meV_per_atom": 34, "magnetic_order": "ferromagnetic"}, "notes_on_the_results": {"notes": ["At Sn the calculation gives a contact hyperfine field of −15.1 T, counted as positive along the crystal's net spin moment.", "By Löwdin's projections, Sn's valence shell holds 1.41 s and 2.73 p electrons, of which the p orbital along the axis of Vzz holds 0.97 electrons, and the two across it 0.88 each on average. These counts move charge from anions to cations, so they compare only between sites with like neighbours, and to about 0.03 electron. In our tests an imbalance of under 0.2 electron followed the gradient poorly. In a few test crystals an s electron was worth about +3.6 mm/s of shift, and a p electron −0.4."]}, "run_times": {"this_property": ["r²SCAN single point with electric field gradients, 2 runs (7 atoms, spin-polarised): 33 s (1,536 k-points) and 64 s (3,388 k-points) on 16 vCPUs (AMD EPYC).", "r²SCAN single point (7 atoms, 810 k-points, spin-polarised): 2.0 min on 4 vCPUs (AMD EPYC).", "Together these used 34 vCPU-minutes."]}}